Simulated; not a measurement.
{"reaction": "[Ru(C₃H₂O₄)₂(H₂O)₂]⁻ + C₃H₂O₄²⁻ ⇌ [Ru(C₃H₂O₄)₃]³⁻ + 2 H₂O", "what": "Binding of C₃H₂O₄²⁻, to give Ru(III) with 3 × malonate, at a net charge of −3", "ligand": {"name": "malonate", "as_a_neutral_molecule": "C₃H₄O₄", "SMILES_without_its_movable_protons,_and_with_its_donors_numbered": "[O-:1]C(=[O:2])CC([O-:3])=[O:4]"}, "about": "An equilibrium in water at 25 °C and infinite dilution, of the sort that decides what wet etches, cleans and polishes dissolve and keep in solution. A complex here has one central atom, and is given in its lowest form found, with whatever number of bound waters that has. Ions and ligands are crossed to fill series, so many of these species would really precipitate, polymerise or react further, or form too slowly to be seen, and none of that is considered.", "series": ["Binding of C₃H₂O₄²⁻, to give M(III) with 3 × malonate, at a net charge of −3", "Binding of L, with a charge of −2, to give Ru(III) with 3 × L, at a net charge of −3", "Binding of C₃H₂O₄²⁻, to give Ru(III) with n × malonate, at a net charge of +3 − 2n"], "method": {"solvent": "There are two models of the water, both inside a continuum. The fuller one gives each solute 12 explicit outer waters, beyond any that are bound to its centre. The other has no outer waters. The continuum has no hydrogen bonds, and hydrates small or highly charged ions too weakly, so without outer waters a reaction that neutralises charge is often too favourable by many powers of ten.", "structures": "The learned potential OrbMol-v2, with a cheap continuum and corrections from DFT, searched the number of bound waters, the donors, the protons' places, the shape and the conformation. The lowest forms were then relaxed in B3LYP-D4 by PySCF, in C-PCM water with SMD's radii, with def2-SVP on H to F, def2-TZVP on heavier atoms (less the main groups' f functions), and diffuse functions on N, chalcogens and halogens. They were ranked by their free energy in ωB97M-V, the main method, less 8 kJ/mol for each bound water, which is our estimate of its gain from outer waters. The lowest was given outer waters, as were any close second and any likely form with one or two more bound waters, which may last only among outer ones. The lowest of those was then taken, by that method and the potential's vibrations, or by DFT's own where those were in doubt. It's used in every method. The model with no outer waters uses the form from which that cluster was begun, which needn't be its own lowest. Except under its clusters, a species is described below as it is with no outer waters.", "outer_waters": "The learned potential searched about 250 arrangements of the outer waters on that form, and B3LYP-D4 relaxed the whole of the likeliest cluster in which the solute keeps its protons and ligands. Its vibrations are from one-sided differences of DFT's forces, less the potential's estimate of their anharmonic error. A solute X has the chemical potential of X(H₂O)₁₂, less that of (H₂O)₁₂ at a twelfth of the liquid's concentration. One minimum so stands for the liquid's many arrangements. Bound waters may come off as it relaxes, which leaves more than 12 outer ones, and those further ones are subtracted at water's own chemical potential. The solute's conformation isn't searched again among the waters, so it may keep an inner hydrogen bond that they would really open. A free ligand, or an ion with only water's ligands, usually has the mean of two or three independent searches. Any CCSD(T) value with outer waters is ωB97M-V's, plus what CCSD(T) changes in the reaction without them, in which each proton is for this counted as H₃O⁺ less H₂O. There is none if a species has another form among the waters.", "free_energies": "All methods share the terms for nuclear motion: a rigid rotor with B3LYP-D4's unscaled harmonic vibrations, from differences of its forces, with Grimme's free-rotor entropy for modes under about 100 cm⁻¹. Small imaginary wavenumbers, which waters' nearly free turns often give, count as real. The terms include the spin's multiplicity and the symmetry number, which for a complex and its clusters is that of its donors on the nearest ideal polyhedron, halved if it's chiral and its ligand isn't. A linear complex has the whole molecule's, if that is larger. Other forms, conformers and orbital degeneracy aren't counted. Solutes are at 1 mol/L, and water is the pure liquid.", "stand_ins": "So it searched again, with a closed-shell element standing in for the centre, for the forms and outer waters of [Ru(C₃H₂O₄)₂(H₂O)₂]⁻, and for the forms and outer waters of [Ru(C₃H₂O₄)₃]³⁻. DFT relaxed both results with the real element, and the second was taken if it was clearly lower or a new form.", "energies": "Final energies are single points by PySCF, in the def2-TZVPD basis with density fitting, in SMD's continuum of water at 25 °C, with SMD18's radii for Br and I and at least 2 Å for each metal. Elements past Kr have def2's scalar-relativistic core potentials, and there is no other relativity, no spin–orbit coupling and no counterpoise correction. The second continuum is C-PCM, with 1.2 times the van der Waals radii (1.32 Å for H, and at least 2.4 Å for metals) and no surface tensions. The values in a vacuum are on the same structures. There most ions with two or more negative charges don't bind their last electrons, which only the basis holds in. Open shells are unrestricted. Several fillings of the centre's open shell were tried where its levels lie close.", "water": "With outer waters, a water molecule's chemical potential is the step from (H₂O)₁₂ to (H₂O)₁₃, by the means of about 16 searches of each. Without them, it's that of one molecule in the continuum, at 55.34 mol/L.", "properties": "Charges, spins and Wiberg's bond orders are of ωB97M-V's orbitals in SMD, in intrinsic atomic orbitals that are built on the free atoms' Hartree–Fock orbitals. The frontier levels are that calculation's too, where the lowest empty one is often a diffuse state, and the dipole is about the centre of mass.", "tests": "Of 464 species that were searched again with twice the starts, 13 came out over 14 kJ/mol lower with outer waters, which is 2.5 powers of ten in a constant, and 13 as much higher. The largest fall was 25 kJ/mol. Of 925 searches of outer waters on ions that had several, 1 ended over 25 kJ/mol above their middle one, or the lower of two. Such a stray is left out, but wouldn't be noticed in a complex with a ligand, which nearly always has only one. In 189 reactions with no outer waters, ωB97M-V/def2-QZVPPD was 2.9 kJ/mol from the main method on average (4.2% of their free energies' mean size). In 189 reactions with no outer waters, ωB97M-V by Psi4 was 0.9 kJ/mol from the main method on average (1.3% of their free energies' mean size).", "runs": "The runs below include those on rival forms, whose warnings needn't apply to the forms that are used."}, "results": [{"model": "with 12 outer waters", "equation": "[Ru(C₃H₂O₄)₂(H₂O)₂]⁻ + C₃H₂O₄²⁻ ⇌ [Ru(C₃H₂O₄)₃]³⁻ + 2 H₂O", "known_error": "Against 553 binding constants that were measured, or follow from measured constants, ωB97M-V's values with 12 outer waters were 2.5 powers of ten off on average (50% of their mean size), with a mean error of +1.8. The other methods' average misses were: PBE0-D3(BJ) 3.3, r²SCAN-D4 2.9, CCSD(T) 2.5 (on 131). Between like-charged cases that differ only in the ion or the ligand, the 2741 changes were off by 67% of their measured mean size, and 92% of the 1754 of a power of ten or more had the right sign. Within one oxidation state, the 2708 changes were off by 67% of their measured mean size, and 92% of the 1736 of a power of ten or more had the right sign. The check of ωB97M-V, whose marks were 2 powers of ten, 50% and 85%, was missed. For the 172 with a ligand that we class, like this one, as binding by two donors, the mean error was +2.3, with a standard deviation of 1.8. For the 3 with this case's charges, the mean error was +1.6. For the 6 with this ligand, the mean error was +1.2, with a standard deviation of 2.1. Too few have this ion to give an error for those.", "scatter": "Independent searches of one solute's outer waters scatter by about 6 kJ/mol, which here is a standard deviation of about 1.5 in the value.", "log₁₀ K of binding": {"ωB97M-V": 2.3, "PBE0-D3(BJ)": 1.3, "r²SCAN-D4": 0.7}, "agreement": "The 3 methods agree in sign, and span 1.6, or 70% of ωB97M-V's value. They share the structures and the model of the water, whose errors aren't in that spread."}, {"model": "with no outer waters", "equation": "[Ru(C₃H₂O₄)₂(H₂O)₂]⁻ + C₃H₂O₄²⁻ ⇌ [Ru(C₃H₂O₄)₃]³⁻ + 2 H₂O", "known_error": "Against 553 binding constants that were measured, or follow from measured constants, ωB97M-V's values with no outer waters were 9.3 powers of ten off on average (185% of their mean size), with a mean error of +9.3. The other methods' average misses were: PBE0-D3(BJ) 10.0, r²SCAN-D4 10.1, LC-ωPBE-D3(BJ) 10.4, CCSD(T) 9.1 (on 188). Between like-charged cases that differ only in the ion or the ligand, the 2741 changes were off by 121% of their measured mean size, and 93% of the 1754 of a power of ten or more had the right sign. Within one oxidation state, the 2708 changes were off by 120% of their measured mean size, and 93% of the 1736 of a power of ten or more had the right sign. The check of ωB97M-V, whose marks were 2 powers of ten, 50% and 85%, was missed. For the 172 with a ligand that we class, like this one, as binding by two donors, the mean error was +9.8, with a standard deviation of 4.6. For the 3 with this case's charges, the mean error was +9.1. For the 6 with this ligand, the mean error was +11.8, with a standard deviation of 3.9. Too few have this ion to give an error for those.", "log₁₀ K of binding": {"ωB97M-V": 13.1, "PBE0-D3(BJ)": 13.1, "r²SCAN-D4": 13.8, "LC-ωPBE-D3(BJ)": 13.3}, "agreement": "The 4 methods agree in sign, and span 0.7, or 5% of ωB97M-V's value. They share the structures and the model of the water, whose errors aren't in that spread.", "in_another_continuum": {"ωB97M-V in C-PCM": 18.2}}], "free_energy's_parts_kJ_per_mol": {"ωB97M-V energy in a vacuum": 105.5, "ωB97M-V SMD solvation": -178.7, "B3LYP-D4 nuclear motion, with spin and symmetry": -1.8, "total with no outer waters": -75.0, "ωB97M-V change to the model with outer waters": 61.9, "total with 12 outer waters": -13.1}, "species": [{"species": "[Ru(C₃H₂O₄)₂(H₂O)₂]⁻", "spin": "doublet", "spins_tried": ["doublet", "quartet"], "ωB97M-V_⟨S²⟩": 0.754, "coordination_number": 6, "shape": "octahedral", "opposite_each_other": ["H₂O and carboxyl O of C₃H₂O₄", "H₂O and carboxyl O of C₃H₂O₄", "carboxyl O of C₃H₂O₄ and carboxyl O of C₃H₂O₄"], "bonds_to_the_centre": [{"donor": "carboxyl O of C₃H₂O₄", "B3LYP-D4_lengths_Å": [2.004, 2.011, 2.024, 2.024], "ωB97M-V_bond_orders": [0.47, 0.46, 0.43, 0.43]}, {"donor": "H₂O", "B3LYP-D4_lengths_Å": [2.116, 2.12], "ωB97M-V_bond_orders": [0.29, 0.29]}], "ωB97M-V_charges_e": {"Ru": 1.34, "C₃H₂O₄, on average": -1.36, "H₂O, on average": 0.19}, "ωB97M-V_spin_on_the_centre": 0.91, "most_positive_proton": {"on": "O", "ωB97M-V_charge_e": 0.443, "B3LYP-D4_bond_length_Å": 0.973}, "ωB97M-V_levels_eV": {"highest filled": -9.01, "lowest empty": -0.714}, "ωB97M-V_dipole_D": 14.82, "ωB97M-V_SMD_solvation_energy_kJ_per_mol": -356.8, "B3LYP-D4_zero_point_energy_kJ_per_mol": 423.2, "symmetry_number": 1.0, "searched": {"relaxations by the learned potential": 4256, "constitutions ranked by DFT": 389, "forms that DFT began to relax": 79}, "other_forms": [{"form": "[Ru(C₃H₂O₄)(C₃H₃O₄)(OH)(H₂O)₂]⁻", "spin": "doublet", "shape": "octahedral", "donors": {"carboxyl O of C₃H₃O₄": 1, "carboxyl O of C₃H₂O₄": 2, "H₂O": 2, "OH": 1}, "the_ligands'_movable_protons_are_on": {"carboxyl O": 1}, "free_energy_above_it_with_no_outer_waters_kJ_per_mol": {"ωB97M-V": 30.6, "PBE0-D3(BJ)": 24.8, "r²SCAN-D4": 20.3, "LC-ωPBE-D3(BJ)": 32.0}}], "its_clusters_with_outer_waters": [{"hydrogen_bonds_given_to_the_outer_waters": 4, "hydrogen_bonds_taken_from_them": 7, "ωB97M-V_charge_on_them_e": -0.07, "B3LYP-D4_bonds_to_the_centre_Å": {"carboxyl O of C₃H₂O₄": [2.023, 2.025, 2.035, 2.041], "H₂O": [2.071, 2.072]}, "ωB97M-V_chemical_potential_less_that_with_no_outer_waters_kJ_per_mol": -39.9}]}, {"species": "C₃H₂O₄²⁻", "spin": "singlet", "ωB97M-V_most_negative_donor's_charge_e": -0.79, "ωB97M-V_levels_eV": {"highest filled": -9.178, "lowest empty": 1.145}, "ωB97M-V_dipole_D": 4.65, "ωB97M-V_SMD_solvation_energy_kJ_per_mol": -908.0, "B3LYP-D4_zero_point_energy_kJ_per_mol": 134.9, "symmetry_number": 1, "searched": {"relaxations by the learned potential": 176, "constitutions ranked by DFT": 1, "forms that DFT began to relax": 2}, "its_clusters_with_outer_waters": [{"hydrogen_bonds_given_to_the_outer_waters": 0, "hydrogen_bonds_taken_from_them": 9, "ωB97M-V_charge_on_them_e": -0.65, "ωB97M-V_chemical_potential_less_that_with_no_outer_waters_kJ_per_mol": -29.5}, {"hydrogen_bonds_given_to_the_outer_waters": 0, "hydrogen_bonds_taken_from_them": 9, "ωB97M-V_charge_on_them_e": -0.65, "ωB97M-V_chemical_potential_less_that_with_no_outer_waters_kJ_per_mol": -34.2}, {"hydrogen_bonds_given_to_the_outer_waters": 0, "hydrogen_bonds_taken_from_them": 9, "ωB97M-V_charge_on_them_e": -0.63, "ωB97M-V_chemical_potential_less_that_with_no_outer_waters_kJ_per_mol": -34.3}]}, {"species": "[Ru(C₃H₂O₄)₃]³⁻", "spin": "doublet", "spins_tried": ["doublet", "quartet"], "ωB97M-V_⟨S²⟩": 0.754, "coordination_number": 6, "shape": "octahedral", "bonds_to_the_centre": [{"donor": "carboxyl O of C₃H₂O₄", "B3LYP-D4_lengths_Å": [2.03, 2.035, 2.044, 2.046, 2.05, 2.06], "ωB97M-V_bond_orders": [0.42, 0.41, 0.39, 0.4, 0.38, 0.38]}], "ωB97M-V_charges_e": {"Ru": 1.31, "C₃H₂O₄, on average": -1.44}, "ωB97M-V_spin_on_the_centre": 0.91, "ωB97M-V_levels_eV": {"highest filled": -8.425, "lowest empty": -0.323}, "ωB97M-V_dipole_D": 4.97, "ωB97M-V_SMD_solvation_energy_kJ_per_mol": -1381.9, "B3LYP-D4_zero_point_energy_kJ_per_mol": 432.8, "symmetry_number": 3.0, "searched": {"relaxations by the learned potential": 1080, "constitutions ranked by DFT": 92, "forms that DFT began to relax": 30}, "B3LYP-D4_harmonic_wavenumbers_cm⁻¹": "43 45 46 50 62 68 102 112 117 133 171 181 182 189 201 219 249 263 270 302 330 337 350 353 440 448 450 452 473 476 568 570 573 650 651 652 737 745 749 820 824 832 948 950 955 966 969 969 976 978 979 1166 1168 1170 1297 1298 1299 1305 1319 1331 1391 1393 1399 1400 1402 1434 1598 1609 1611 1623 1629 1653 3062 3062 3067 3164 3164 3166", "B3LYP-D4_atoms_Å": "Ru 0.000 0.000 0.000; O -0.847 -1.784 -0.490; C -0.746 -2.858 0.227; O -1.306 -3.913 -0.103; C 0.060 -2.806 1.519; C 1.439 -2.158 1.448; O 1.556 -1.024 0.842; O 2.406 -2.718 1.986; H 0.157 -3.818 1.924; H -0.531 -2.206 2.231; O 0.855 1.796 0.405; C 1.108 2.227 1.600; O 1.628 3.335 1.791; C 0.787 1.331 2.790; C -0.603 0.701 2.825; O -1.044 0.124 1.761; O -1.262 0.737 3.876; H 1.508 0.496 2.757; H 0.955 1.890 3.716; O 0.996 -0.102 -1.800; C 0.777 0.670 -2.806; O 1.324 0.493 -3.908; C -0.148 1.870 -2.614; C -1.521 1.575 -2.021; O -1.587 0.913 -0.913; O -2.539 2.000 -2.588; H 0.361 2.550 -1.910; H -0.272 2.389 -3.570", "its_clusters_with_outer_waters": [{"hydrogen_bonds_given_to_the_outer_waters": 0, "hydrogen_bonds_taken_from_them": 12, "ωB97M-V_charge_on_them_e": -0.77, "B3LYP-D4_bonds_to_the_centre_Å": {"carboxyl O of C₃H₂O₄": [2.019, 2.033, 2.037, 2.037, 2.042, 2.061]}, "ωB97M-V_chemical_potential_less_that_with_no_outer_waters_kJ_per_mol": -28.7}], "the_first_cluster's_B3LYP-D4_atoms_Å": "Ru 0.000 0.000 0.000; O -1.200 -1.630 -0.228; C -1.176 -2.661 0.544; O -1.916 -3.641 0.342; C -0.238 -2.669 1.738; C 1.206 -2.258 1.477; O 1.440 -1.223 0.750; O 2.125 -2.918 1.992; H -0.253 -3.656 2.209; H -0.643 -1.938 2.460; O 1.190 1.625 0.145; C 1.644 2.102 1.257; O 2.382 3.100 1.273; C 1.296 1.411 2.569; C -0.166 1.041 2.768; O -0.781 0.417 1.835; O -0.742 1.327 3.839; H 1.863 0.464 2.583; H 1.641 2.029 3.402; O 0.703 -0.409 -1.894; C 0.459 0.299 -2.942; O 0.790 -0.080 -4.077; C -0.210 1.657 -2.759; C -1.507 1.648 -1.968; O -1.505 1.134 -0.786; O -2.534 2.156 -2.454; H 0.502 2.285 -2.198; H -0.384 2.114 -3.737; O -3.088 1.530 -5.123; H -2.857 1.795 -4.206; H -3.871 0.971 -5.016; O 0.866 -3.190 -2.208; H -0.052 -3.471 -2.085; H 0.832 -2.214 -2.107; O 0.486 2.657 5.910; H -0.206 2.740 6.583; H 0.051 2.180 5.163; O -4.703 0.330 -2.069; H -4.078 -0.413 -2.251; H -4.126 1.112 -2.177; O -3.464 -4.178 -1.865; H -2.946 -3.982 -1.047; H -4.382 -4.261 -1.566; O 4.615 -1.738 1.760; H 5.177 -2.224 2.382; H 3.729 -2.167 1.836; O -3.566 1.005 3.460; H -2.596 1.080 3.584; H -3.685 0.853 2.500; O -2.753 -1.569 -2.562; H -3.104 -2.484 -2.492; H -2.177 -1.507 -1.770; O 2.751 4.208 -1.249; H 3.413 4.904 -1.127; H 2.636 3.812 -0.353; O -1.927 -5.943 1.874; H -2.552 -6.520 1.410; H -1.912 -5.115 1.340; O -3.828 0.591 0.654; H -4.402 0.427 -0.122; H -2.976 0.829 0.229; O 0.314 1.332 -6.395; H 1.158 1.298 -6.869; H 0.483 0.850 -5.551"}], "run_times": ["a search by a learned potential (OrbMol-v2, with a cheap continuum), with single points by B3LYP-D4 in C-PCM water in PySCF, 4 runs (31 atoms): 964 to 1,274 s each on 16 vCPUs (AMD EPYC, Intel Xeon).", "relaxation of the likeliest forms by B3LYP-D4 in C-PCM water, in PySCF, 14 runs (22 to 31 atoms): 425 to 3,217 s each on 16 vCPUs (AMD EPYC, Intel Xeon).", "a search by a learned potential (OrbMol-v2, with a cheap continuum), with single points and forces by B3LYP-D4 in C-PCM water in PySCF, 6 runs (31 to 37 atoms): 2,059 to 4,045 s each on 16 vCPUs (AMD EPYC, Intel Xeon).", "a search by a learned potential (OrbMol-v2, with a cheap continuum and a closed-shell stand-in for the centre), with single points by B3LYP-D4 in C-PCM water in PySCF, 2 runs (31 atoms): 1,710 to 1,749 s each on 16 vCPUs (AMD EPYC).", "a search by a learned potential (OrbMol-v2, with a cheap continuum and a closed-shell stand-in for the centre), with single points and forces by B3LYP-D4 in C-PCM water in PySCF, 6 runs (31 to 37 atoms): 1,915 to 4,672 s each on 16 vCPUs (AMD EPYC).", "a search by a learned potential (OrbMol-v2, with a cheap continuum), with single points by B3LYP-D4 in C-PCM water in PySCF, 2 runs (3 to 9 atoms): 18 to 68 s each on 8 vCPUs (AMD EPYC).", "relaxation of the likeliest forms by B3LYP-D4 in C-PCM water, in PySCF, 2 runs (3 to 9 atoms): 17 to 71 s each on 4 vCPUs (AMD EPYC).", "vibrations by B3LYP-D4 in C-PCM water, in PySCF, 2 runs (3 to 9 atoms): 5 to 139 s each on 4 vCPUs (AMD EPYC).", "def2-TZVPD single points in PySCF, in four functionals in SMD water, and in ωB97M-V also in C-PCM and a vacuum, 4 runs (3 to 19 atoms): 11 to 1,786 s each on 4 vCPUs (AMD EPYC, Intel Xeon).", "def2-TZVPD single points in PySCF, in four functionals in SMD water, and in ωB97M-V also in C-PCM and a vacuum, 23 runs (22 to 31 atoms): 920 to 3,048 s each on 8 vCPUs (AMD EPYC, Intel Xeon).", "vibrations by B3LYP-D4 in C-PCM water, in PySCF, 3 runs (25 to 28 atoms): 758 to 1,652 s each on 32 vCPUs (AMD EPYC).", "a search of outer waters by a learned potential (OrbMol-v2, with a cheap continuum), 5 runs (45 to 64 atoms): 874 to 1,610 s each on 32 vCPUs (AMD EPYC).", "relaxation with outer waters by B3LYP-D4 in C-PCM water, in PySCF, 4 runs (61 to 64 atoms): 2,609 to 4,374 s each on 32 vCPUs (AMD EPYC).", "a search of outer waters by a learned potential (OrbMol-v2, with a cheap continuum), with a closed-shell stand-in for the centre, 2 runs (61 to 64 atoms): 1,667 to 2,067 s each on 32 vCPUs (AMD EPYC).", "vibrations with outer waters by B3LYP-D4 in C-PCM water, in PySCF, 17 runs (45 to 64 atoms): 1,426 to 4,396 s each on 32 vCPUs (AMD EPYC, Intel Xeon).", "def2-TZVPD single points in PySCF, in three functionals in SMD water (61 atoms): 1,413 s on 32 vCPUs (AMD EPYC).", "relaxation with outer waters by B3LYP-D4 in C-PCM water, in PySCF, 3 runs (45 atoms): 764 to 1,092 s each on 16 vCPUs (AMD EPYC, Intel Xeon).", "def2-TZVPD single points in PySCF, in three functionals in SMD water, 3 runs (45 atoms): 601 to 664 s each on 16 vCPUs (AMD EPYC).", "relaxation of the likeliest forms by B3LYP-D4 in C-PCM water, in PySCF, 3 runs (34 atoms): 1,924 to 4,680 s each on 32 vCPUs (AMD EPYC).", "def2-TZVPD single points in PySCF, in four functionals in SMD water, and in ωB97M-V also in C-PCM and a vacuum, 6 runs (28 to 34 atoms): 1,302 to 1,962 s each on 16 vCPUs (AMD EPYC).", "def2-TZVPD single points in PySCF, in three functionals in SMD water (64 atoms): 1,959 s on 60 vCPUs (Intel Xeon)."]}